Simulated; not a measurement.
{"formula": "Gd7Pd3", "space_group": "P6_3mc", "property": "Mössbauer parameters", "of": {"nucleus": "155Gd"}, "method": {"name": "r²SCAN", "program": "dft", "known_error": "In our tests its isomer shifts missed 17 measured ones by 0.02 mm/s on average, of a range of 0.7."}, "notes": ["The parameters are for atoms at rest. Velocities are for the γ ray of 86.5 keV. The coupling is eQVzz, for the ground level's tabulated quadrupole moment Q of +1270 mb (Stone, IAEA, INDC(NDS)-0833, 2021). A site's number counts its element's sites in the structure's order.", "The isomer shift is against a source in SmPd₃, from the density at the nucleus by a straight line that is fitted to the measured shifts of 17 sites. Thirteen of those sites are in closely related silicides, and none is in an oxide. In our tests on three metals, Vzz was 0.4 to 1.6 times the measured one.", "Spin–orbit coupling is left out, which can move the gradients at and beside Gd. In our tests it moved some heavy elements' by next to nothing, and Bi's in Bi₂Se₃ by over half.", "The gradients are those of the magnetic state, whose order, uneven filling of the orbitals or slight distortion can give a site a gradient or an asymmetry that the structure's symmetry forbids.", "Where the asymmetry is near 1, the signs and Vzz's axis say little.", "The remaining notes are on the crystal's structure and ground state.", "r²SCAN can choose the wrong magnetic order in a metal."], "structure": {"cell": {"a": 10.028, "c": 6.357}, "sites": [["Gd", "2b", "1/3", "2/3", 0], ["Gd", "6c", 0.1283, 0.8717, 0.1899], ["Gd", "6c", 0.4602, 0.5398, 0.5024], ["Pd", "6c", 0.1885, 0.8115, 0.7605]], "relaxed_in": "r²SCAN", "starting_structure": "a measured one from the Crystallography Open Database"}, "values": {"sites": {"Gd1": {"isomer_shift_mm_per_s": 0.07, "quadrupole_coupling_mm_per_s": -0.04, "Vzz_1e21_V_per_m2": -0.09, "asymmetry": 0, "Vzz_axis": "along c"}, "Gd2": {"isomer_shift_mm_per_s": 0.09, "quadrupole_coupling_mm_per_s": 4.75, "Vzz_1e21_V_per_m2": 10.8, "asymmetry": 0.89, "Vzz_axis": "at 88° to its shortest bond (to Pd)"}, "Gd3": {"isomer_shift_mm_per_s": 0.07, "quadrupole_coupling_mm_per_s": 2.6, "Vzz_1e21_V_per_m2": 5.9, "asymmetry": 0.6, "Vzz_axis": "at 90° to its shortest bond (to Pd)"}}, "mean_isomer_shift_mm_per_s": 0.08}, "ground_state": {"method": "r²SCAN", "program": "dft", "energy_above_hull_meV_per_atom": 0, "magnetic_order": "ferromagnetic"}, "notes_on_the_results": {"notes": ["No hyperfine field is given, since in our tests at Eu and Gd its contact part was 3 to 8 times the whole measured field."]}, "run_times": {"this_property": ["r²SCAN single point with electric field gradients, 2 runs (20 atoms, spin-polarised): 3.1 min (200 k-points) and 7.6 min (490 k-points) on 16 vCPUs (AMD EPYC)."]}}